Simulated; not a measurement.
{"formula": "TiV5Cr6", "space_group": "Immm", "property": "orbital make-up of the electronic states", "method": {"name": "r²SCAN, with Löwdin's projections of the states", "program": "our DFT code", "known_error": "In our tests on 61 crystals, our DFT code and VASP agreed within 0.05 eV on a centre and 1 point on a share nine times in ten, but another choice of orbitals often changes a share by 10 to 60% of itself, and typically moves a centre by 0.1 eV, or by 0.3 for an early metal's d and 0.7 for a metal's p."}, "notes": ["Our DFT code projects the states on free atoms' orbitals, made orthogonal by Löwdin's method, and our own script averages over energy, so counts and shares are approximate.", "A shell's centre is the mean energy of the middle 80% of its filled states, over all its element's atoms, and its marks are the means around their 10% and 90% points. Its count includes its share of the bonds, so a formally empty shell has one too.", "Energies are from the Fermi level, and states are counted down to −17 eV. A shell may have gaps between its marks, so its centre is a mean and needn't be a level. Weight in a distant band can pull a mark far out, and the centre too.", "Densities of states are of both spins, and are converged to about 5%, except beside narrow peaks and in dips. Those at the Fermi level are averaged over about 0.1 eV, so beside a steep edge they take in its tail.", "The rest of the states lies in shells that aren't named, such as most elements' outer s, or in no orbital, as between the atoms. Most metals' empty p shells aren't projected on, so their neighbours' counts and shares take in part of that weight.", "The remaining notes are on the crystal's structure and ground state.", "r²SCAN puts the magnetic metals Cr, Fe and Co too low in energy beside many of their compounds, so one that has been made can seem unstable, most of all where that element is among its competing phases.", "r²SCAN can give a metal moments that are too large, or that the real one lacks, and can choose the wrong order."], "values": {"filled_shells": {"Ti 3d": {"electrons_per_atom": 2.9, "centre_eV": -1.78, "lower_mark_eV": -3.2, "upper_mark_eV": -0.4}, "V 3d": {"electrons_per_atom": 3.9, "centre_eV": -1.49, "lower_mark_eV": -3.0, "upper_mark_eV": -0.3}, "Cr 3d": {"electrons_per_atom": 5.2, "centre_eV": -1.62, "lower_mark_eV": -3.1, "upper_mark_eV": -0.4}}, "states_at_the_fermi_level_per_eV_per_atom": 0.99, "mean_states_per_eV_per_atom_in_ranges_from_the_fermi_level": {"−1.5 to 0 eV": 1.65, "−0.3 to 0 eV": 1.24, "0 to 0.3 eV": 0.72, "0 to 1.5 eV": 0.49}, "shares_at_the_fermi_level_percent": {"V 3d": 44, "Cr 3d": 34, "Ti 3d": 4, "the rest": 17}, "states_at_the_fermi_level_per_eV_per_atom_of_its_element": {"Ti 3d": 0.51, "V 3d": 1.05, "Cr 3d": 0.68}}, "structure": {"cell": {"a": 4.201, "b": 5.967, "c": 12.654}, "sites": [["Ti", "2a", 0, 0, 0], ["V", "2d", 0.5, 0, 0.5], ["V", "4i", 0, 0, 0.3331], ["V", "4j", 0.5, 0, 0.1647], ["Cr", "4h", 0, 0.2409, 0.5], ["Cr", "8l", 0, 0.2537, 0.1696]], "relaxed_in": "r²SCAN", "starting_structure": "a calculated one from the Alexandria database"}, "ground_state": {"method": "r²SCAN", "program": "our DFT code", "energy_above_hull_meV_per_atom": 44, "magnetic_order": "ferrimagnetic"}, "notes_on_the_results": {"notes": ["Within 1.5 eV of the Fermi level the density of states, per eV and atom and averaged over about 0.1 eV, is highest (2.18) at −0.95 eV. It stays above half of that from −2.12 to −0.03 eV, which reaches beyond those 1.5 eV. Within 1.5 eV of the Fermi level it is lowest (0.33) at +1.25 eV."]}, "run_times": {"this_property": ["Our DFT code, r²SCAN single point with density of states (12 atoms, 9×9×9 k-mesh, 17×17×17 k-mesh for the density of states, spin-polarised): 2.2 min on 16 vCPUs (AMD EPYC)."]}}